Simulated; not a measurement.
{"fragment": "CH3CHOH", "formula": "C2H5O", "covered_by": "CH2CHCH2*, 3 in the cell, or 3.0 a nm²", "face": "Rh(111)", "about": "Part of a network of reactions for the thermal atomic layer deposition of Rh on itself. The slab was cut from the crystal at rev-vdW-DF2's lattice (a = 3.811 Å), and is 6.6 Å thick, with its lowest 50% of atoms held. In rev-vdW-DF2's tests of this slab with Cl, CO and an adatom, a finer k-mesh than the energies' moved an energy of adsorption by up to 0.01 eV (0.6%), a wider cell (where the site was the same) by 0.04 eV (2.1%), and more held layers by 0.06 eV (3.0%), where the percentages are of those energies' mean size. The clean slab has no moment in rev-vdW-DF2, but r²SCAN+rVV10 has a magnetic state that is 3 meV an atom lower, which isn't used.", "method": "Plane-wave PAW DFT in our DFT code. rev-vdW-DF2 made the structures and vibrations, from starts that learned potentials proposed, and r²SCAN+rVV10, optB88-vdW and RPBE are single points on those structures. optB88-vdW is close kin to rev-vdW-DF2, so their agreement shows little. RPBE has no dispersion, so it binds large fragments too weakly, to the slab and to each other. A star marks what is adsorbed. Energies are electronic, with no zero-point energy unless they say so. PET-MAD ran with D3 dispersion. The slab is Rh64, with its lowest 32 atoms held, in a cell of 1.01 nm² by 22.5 Å, with a dipole correction. Its k-mesh is 2×2 shifted for structures and 3×3 shifted for energies, which are extrapolated from a Gaussian smearing of 0.2 eV. Each energy had a search for lower electronic states. rev-vdW-DF2's also tested for a magnet, and the other methods have spin only where it found one. In a bond or a structure the slab's atoms are marked (s) and the layer's (l), and z is from the slab's highest atom under the layer alone. Atoms count as bonded within 1.22 times the sum of their covalent radii plus 0.1 Å, and hollows of different stacking aren't told apart. Wavenumbers are with the slab held still, so by the reduced mass the stretch of a bond to one of its atoms is too low, by up to about half where that atom is much the lighter. The layer is held still too, so the stretch of a heavy atom's bond to one of its light atoms can be several times too low. The layer's copies are spectators, and whatever the equation names is added to them. Every structure has that same count, which stay whole on the slab but are arranged anew, and its energy is taken against the layer alone, as its own search arranged it, which needn't be the lowest way. What is added can squeeze the spectators into the rest of a small cell, which can cost more than on a wide face at this coverage. Only a metal atom that is added, bare or in a complex, may bond to spectators, and not if one of its ligands is their like. Any other bond to one counts as another species, and so as another step. Whether such a layer would form, or last at a process's temperature, isn't tested here.", "the_layer_alone_in_rev-vdW-DF2": {"copies_by_their_bonds": {"C to 1 Rh (×3)": 3}}, "known_errors": ["Against 9 binding energies of H, O and small molecules on Ru, Rh and Ir, derived from measurements, the mean absolute error was 0.33 eV (29% of the mean size) in rev-vdW-DF2, 0.49 (43%) in r²SCAN+rVV10, 0.33 (29%) in optB88-vdW and 0.29 (25%) in RPBE. In rev-vdW-DF2, all of them were too strong. RPBE's error is mostly that of NH₃ and two alkanes, which it binds too weakly or not at all. In rev-vdW-DF2, 7 differences between them of over 0.2 eV (0.61 on average) were 25% off, and 100% had the right sign. So rev-vdW-DF2 missed our pass mark (0.2 eV and 25%, with differences under 50% off and 85% right in sign). Trends between faces are barely tested. No measured case had a halogen, a precursor or a large ligand, or was on Mo or a compound.", "That check is of clean faces. Among spectators only two values were checked, water's binding among O on Ru and CO's barrier to burning among O on Rh (with 0.44 of a layer, against the measured 0.5), and the mean absolute error was 0.18 eV (20% of the mean size) in rev-vdW-DF2, 0.33 (37%) in r²SCAN+rVV10, 0.18 (21%) in optB88-vdW and 0.27 (30%) in RPBE. These are too few for a pass.", "A lower arrangement may exist. A fragment that is no step's reactant has seldom had such a start.", "Of 161 random states and tops on covered faces, a search twice as long from another seed found one lower by over 0.1 eV for 29 (18%), by 1.12 eV at most, and only a higher one for 25. It found one for 1 of the 2 that had none.", "In 14 random cases with no spin in the narrower cells, VASP's r²SCAN+rVV10 gave the saddles' heights over their two ends within 0.008 eV of this program's on average (1.0% of their mean size), and 0.04 eV at worst."], "search": "The learned potential PET-MAD relaxed 72 starts, and then 32 changes to the lowest. Some were set aside, as it bonded to a spectator (7 starts); it broke up (2 starts). Another learned potential relaxed the lowest again. DFT relaxed 5 of the proposed structures.", "reaction": "2 CH4(g) + H2O(g) → CH3CHOH* + 2.5 H2(g)", "its_energy_eV": {"covered": {"rev-vdW-DF2": 1.73, "r²SCAN+rVV10": 1.8, "optB88-vdW": 1.65, "RPBE": 3.19, "range": "1.54 eV, 74% of their mean size (0.15 eV without RPBE)", "signs": "agree"}, "clean": {"rev-vdW-DF2": 1.3, "r²SCAN+rVV10": 1.3, "optB88-vdW": 1.25, "RPBE": 2.47}}, "rise_from_the_clean_face_eV": {"rev-vdW-DF2": 0.44, "r²SCAN+rVV10": 0.5, "optB88-vdW": 0.4, "RPBE": 0.72, "range": "0.32 eV, 62% of their mean size (0.10 eV without RPBE)", "signs": "agree"}, "in_rev-vdW-DF2": {"bonded": "C to 1 Rh", "bonded_on_the_clean_face": "C to 1 Rh; O to 1 Rh", "bonds_to_the_slab_Å": {"C5–Rh(s)": [2.11]}, "own_bonds_Å": {"C1–H2": 1.1, "C1–H3": 1.1, "C1–H4": 1.1, "C1–C5": 1.51, "C5–H6": 1.12, "C5–O7": 1.41, "O7–H8": 0.99}, "bader_charge_e": -0.11, "bader_charges_e": {"C1": 0.04, "H2": -0.01, "H3": 0.01, "H4": -0.0, "C5": 0.4, "H6": -0.01, "O7": -1.05, "H8": 0.51}, "work_function_eV": {"the_layer_alone": 4.13, "with_it": 4.32}, "wavenumbers_cm-1": "61 92 125 165 196 226 398 431 465 830 889 991 1047 1131 1217 1312 1340 1400 1416 2644 2914 2995 3039 3311", "to_the_nearest_spectators_Å": ["H4–H(l) 1.89", "H2–H(l) 1.92", "H2–H(l) 2.33"], "structure_Å": "C1 0.00 0.00 2.95; H2 0.62 -0.84 2.62; H3 0.29 0.27 3.98; H4 -1.05 -0.33 2.96; C5 0.22 1.18 2.03; H6 1.32 1.37 1.93; O7 -0.41 2.31 2.59; H8 -0.22 3.06 1.97; Rh(s) -0.29 0.94 0.00; H(l) -2.72 0.33 2.41; H(l) 1.46 -2.53 2.26; H(l) -0.70 -2.74 2.34"}, "run_times": ["a search for a fragment's layers with the learned potential PET-MAD (136 atoms): 3,012 s on 16 vCPUs (AMD EPYC).", "anneals by molecular dynamics, and relaxations with a learned potential, and not DFT (88 atoms): 107 s on one shared H100.", "relaxations with a learned potential, and not DFT, 2 runs (88 to 96 atoms): 1 to 3 s each on one shared H100.", "rev-vdW-DF2 relaxation of a slab in our DFT code, 10 runs (88 to 96 atoms): 83 to 264 s each on 16 vCPUs (AMD EPYC, Intel Xeon).", "rev-vdW-DF2 single point on a slab in our DFT code, with a search for lower electronic states, 5 runs (88 to 96 atoms): 24 to 504 s each on 16 vCPUs (AMD EPYC, Intel Xeon).", "a search for a fragment's poses with the learned potential PET-MAD (72 atoms): 464 s on 16 vCPUs (AMD EPYC).", "a search for a fragment's poses among spectators with the learned potential PET-MAD (96 atoms): 391 s on 16 vCPUs (AMD EPYC).", "r²SCAN+rVV10 single point on a slab in our DFT code, with a search for lower electronic states, 2 runs (88 to 96 atoms): 127 to 160 s each on 16 vCPUs (AMD EPYC).", "optB88-vdW single point on a slab in our DFT code, with a search for lower electronic states, 2 runs (88 to 96 atoms): 67 to 74 s each on 16 vCPUs (AMD EPYC).", "RPBE single point on a slab in our DFT code, with a search for lower electronic states, 2 runs (88 to 96 atoms): 41 to 45 s each on 16 vCPUs (AMD EPYC).", "rev-vdW-DF2 force constants of an adsorbate by finite differences in our DFT code, 2 runs (96 atoms): 334 to 338 s each on 16 vCPUs (AMD EPYC)."]}